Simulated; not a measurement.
{"formula": "MnN2Se2", "space_group": "C2/m", "property": "magnetic moments under pressure", "method": {"name": "r²SCAN+rVV10, from cells of slightly less and more volume with the shape and atoms relaxed, at 0 K", "program": "dft", "known_error": "In our tests of r²SCAN on three strongly magnetic metals, the net moment's fall with pressure was within 12% of the measured one in two of them, but three times too small in YFe₂, and in 29 crystals whose d ln m/d ln V was 1 or more, another meta-GGA found no magnetic order in half, and typically differed by a factor of two in the rest."}, "notes": ["Its molecules, chains or layers are only weakly bound to one another, so the modulus, and any slope per GPa, is rough.", "The remaining notes are on the crystal's structure and ground state.", "r²SCAN+rVV10 can give a metal moments that are too large, or that the real one lacks, and can choose the wrong order."], "caution": "The crystal's structure or ground state is in some doubt; see the notes after the results.", "values": {"log_moment_slope_with_log_volume": 0.24, "hydrostatic_bulk_modulus_GPa": 12.3}, "structure": {"cell": {"a": 6.145, "b": 3.536, "c": 9.747, "beta": 83.57}, "sites": [["Mn", "2a", 0, 0, 0], ["N", "4i", 0.0469, 0, 0.5445], ["Se", "4i", 0.3585, 0, 0.8559]], "relaxed_in": "r²SCAN+rVV10", "starting_structure": "a calculated one from the Alexandria database"}, "ground_state": {"method": "r²SCAN+rVV10", "program": "dft", "energy_above_hull_meV_per_atom": 20, "magnetic_order": "ferromagnetic", "kind_of_order_is_decided_in_this_method": false}, "notes_on_the_results": {"notes": ["With 2% less and more volume (steps of 0.02 in ln V), and the shape and atoms relaxed, in the same magnetic order, the pressure changes by +0.27 and −0.22 GPa, which is a bulk modulus of 12.3 GPa. Each 1% of volume changes a by 0.09%, b by 0.11% and c by 0.77%, and the angles too.", "The integral of the spin density's size, which is 0.78 μB per atom, changes by −0.48% when squeezed and by +0.48% when stretched, so d ln m/d ln V is 0.24. The net moment doesn't change.", "The remaining notes are on the crystal's structure and ground state.", "The crystal's relaxation moved far from the starting structure.", "The magnetic order is undecided, since the lowest states are too close to rank with confidence.", "The ground state's bands, in r²SCAN+rVV10, touch or overlap only slightly, and that functional can close a real gap."]}, "run_times": {"this_property": ["r²SCAN+rVV10 relaxation in a fixed cell, 9 runs (5 atoms, 784 k-points, spin-polarised): from 16 s (1 step) to 45 s (6 steps) on 16 vCPUs (AMD EPYC), summing to 3.7 min."]}}